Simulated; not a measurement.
{"formula": "Ti5Fe4Ir", "space_group": "P4/mmm", "property": "electric field gradients and quadrupole couplings", "method": {"name": "r²SCAN", "program": "dft", "known_error": "These runs use the DFT code's usual PAW data, as the ground state did."}, "notes": ["The gradients are for atoms at rest. Vzz is the tensor's principal value of largest size. A coupling is the size of eQVzz/h, for the isotope's tabulated quadrupole moment Q (Stone, IAEA, INDC(NDS)-0833, 2021). A site's number counts its element's sites in the structure's order.", "Spin–orbit coupling is left out, which can move the gradients at and beside Ir. In our tests it moved some heavy elements' by next to nothing, and Bi's in Bi₂Se₃ by over half.", "The gradients are those of the magnetic state, whose order, uneven filling of the orbitals or slight distortion can give a site a gradient or an asymmetry that the structure's symmetry forbids. Where it makes a site's atoms differ, the largest is given. An NQR line leaves out the hyperfine field of that order, which would split it.", "The remaining notes are on the crystal's structure and ground state.", "r²SCAN puts the magnetic metals Cr, Fe and Co too low in energy beside many of their compounds, so one that has been made can seem unstable, most of all where that element is among its competing phases.", "r²SCAN can give a metal moments that are too large, or that the real one lacks, and can choose the wrong order."], "caution": "The crystal's structure or ground state is in some doubt; see the notes after the results.", "structure": {"cell": {"a": 3.003, "c": 15.196}, "sites": [["Ti", "1a", 0, 0, 0], ["Ti", "2g", 0, 0, 0.1976], ["Ti", "2g", 0, 0, 0.3917], ["Fe", "2h", 0.5, 0.5, 0.0992], ["Fe", "2h", 0.5, 0.5, 0.2989], ["Ir", "1d", 0.5, 0.5, 0.5]], "relaxed_in": "r²SCAN", "starting_structure": "a calculated one from the Alexandria database"}, "values": {"sites": {"Ti1": {"Vzz_1e21_V_per_m2": -0.11, "asymmetry": 0.0, "isotope": "49Ti", "quadrupole_coupling_size_MHz": 0.683, "highest_NQR_line_MHz": 0.146}, "Ti2": {"Vzz_1e21_V_per_m2": -0.42, "asymmetry": 0.0, "isotope": "49Ti", "quadrupole_coupling_size_MHz": 2.53, "highest_NQR_line_MHz": 0.541}, "Ti3": {"Vzz_1e21_V_per_m2": 0.28, "asymmetry": 0.0, "isotope": "49Ti", "quadrupole_coupling_size_MHz": 1.66, "highest_NQR_line_MHz": 0.357}, "Fe1": {"Vzz_1e21_V_per_m2": null}, "Fe2": {"Vzz_1e21_V_per_m2": 0.88, "asymmetry": 0.0}, "Ir": {"Vzz_1e21_V_per_m2": -4.74, "asymmetry": 0.0, "Vzz_axis": "along c", "isotope": "191Ir", "quadrupole_coupling_size_MHz": 93.6, "highest_NQR_line_MHz": 46.8}}}, "ground_state": {"method": "r²SCAN", "program": "dft", "energy_above_hull_meV_per_atom": 19, "magnetic_order": "ferrimagnetic", "kind_of_order_is_decided_in_this_method": false}, "notes_on_the_results": {"notes": ["In 10²¹ V/m², Vzz comes out as +0.16 (asymmetry 0.00) at Fe1. That isn't given as a value, since it changes much with the k-points.", "By Löwdin's projections in the DFT code, Ir's d orbitals hold 8.01 electrons, and dxy + dx²−y² − (dxz + dyz)/2 − dz² is 0.00, with z along the axis of Vzz. These counts move charge from anions to cations, so they compare only between sites with like neighbours, and to about 0.03 electron. A positive imbalance makes Vzz more positive, but uneven p orbitals, which aren't counted, often outweigh it.", "The gradient at Ir is less sure than the known error says.", "At Ti1, Ti2, Ti3 and Fe2, a coarser mesh of k-points may change the gradient by up to a quarter, or by 0.04 × 10²¹ V/m² where it is small.", "The remaining notes are on the crystal's structure and ground state.", "The magnetic order is undecided, since the lowest states are too close to rank with confidence."]}, "run_times": {"this_property": ["r²SCAN single point with electric field gradients (10 atoms, 2,888 k-points, spin-polarised): 82 s on 16 vCPUs (Intel Xeon).", "r²SCAN single point with electric field gradients on a coarser k-mesh as a check (10 atoms, 1,350 k-points, spin-polarised): 3.3 min on 4 vCPUs (Intel Xeon).", "r²SCAN single point (10 atoms, 676 k-points, spin-polarised): 3.0 min on 16 vCPUs (AMD EPYC).", "Together these used 83 vCPU-minutes."]}}